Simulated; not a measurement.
{"formula": "CdGaON", "space_group": "Pca2_1", "property": "orbital make-up of the electronic states", "method": {"name": "r²SCAN, with Löwdin's projections of the states", "program": "our DFT code", "known_error": "In our tests on 61 crystals, our DFT code and VASP agreed within 0.05 eV on a centre and 1 point on a share nine times in ten, but another choice of orbitals often changes a share by 10 to 60% of itself, and typically moves a centre by 0.1 eV, or by 0.3 for an early metal's d and 0.7 for a metal's p."}, "notes": ["Our DFT code projects the states on free atoms' orbitals, made orthogonal by Löwdin's method, and our own script averages over energy, so counts and shares are approximate.", "A shell's centre is the mean energy of the middle 80% of its filled states, over all its element's atoms, and its marks are the means around their 10% and 90% points. Its count includes its share of the bonds, so a formally empty shell has one too.", "What a shell has below the lowest energy that is counted, as in the 2s bands of N, O and F, is left out, so its count can be short.", "In our tests against measurement (in arXiv:1505.05245 and arXiv:2007.11150), r²SCAN put the d states of Zn and Cd 1.6 to 3.2 eV too high.", "Energies are from the valence-band top, and states are counted down to −12 eV, or −17 for Cd 4d and Ga 4s. A shell may have gaps between its marks, so its centre is a mean and needn't be a level. Weight in a distant band can pull a mark far out, and the centre too.", "The shares of the highest filled and the lowest empty state are means over any states that are degenerate with them. Those within 0.3 eV can differ, since a flatter band nearby can outweigh that state.", "The remaining notes are on the crystal's structure and ground state.", "The gap of an oxide of Zn, Cd, In or tetravalent Sn in r²SCAN is often half the real one."], "caution": "Some of these results are doubtful; see the notes after them.", "values": {"filled_shells": {"Cd 4d": {"electrons_per_atom": 9.9, "centre_eV": -7.19, "lower_mark_eV": -7.6, "upper_mark_eV": -5.7}, "Ga 4s": {"electrons_per_atom": 0.7, "centre_eV": -6.79, "lower_mark_eV": -15.0, "upper_mark_eV": -3.0}, "Ga 4p": {"electrons_per_atom": 1.0, "centre_eV": -3.49, "lower_mark_eV": -8.6, "upper_mark_eV": -1.2}, "O 2p": {"electrons_per_atom": 5.2, "centre_eV": -2.8, "lower_mark_eV": -6.1, "upper_mark_eV": -1.0}, "N 2p": {"electrons_per_atom": 4.4, "centre_eV": -2.18, "lower_mark_eV": -5.6, "upper_mark_eV": -0.5}}, "shares_within_0.3_eV_of_the_valence_band_top_percent": {"N 2p": 73, "O 2p": 15, "Ga 4p": 3, "Cd 4d": 3, "the rest": 6}, "shares_within_0.3_eV_of_the_conduction_band_bottom_percent": {"N 2p": 16, "Ga 4s": 11, "O 2p": 5, "Ga 4p": 1, "Cd 4d": 1, "the rest": 65}, "shares_of_the_highest_filled_state_percent": {"N 2p": 70, "O 2p": 20, "Cd 4d": 4, "Ga 4p": 2, "the rest": 5}, "shares_of_the_lowest_empty_state_percent": {"Ga 4s": 14, "N 2p": 11, "Cd 4d": 1, "O 2p": 1, "the rest": 72}}, "structure": {"cell": {"a": 5.803, "b": 6.92, "c": 5.347}, "sites": [["Cd", "4a", 0.0711, 0.1448, 0], ["Ga", "4a", 0.0909, 0.6051, 0.0097], ["O", "4a", 0.0479, 0.1516, 0.4268], ["N", "4a", 0.1042, 0.5937, 0.3694]], "relaxed_in": "r²SCAN", "starting_structure": "a calculated one from the Open Quantum Materials Database"}, "ground_state": {"method": "r²SCAN", "program": "our DFT code", "energy_above_hull_meV_per_atom": 51, "magnetic_order": "none"}, "notes_on_the_results": {"notes": ["At the conduction-band bottom the band is so light that few k-points lie near it, so the shares within 0.3 eV of it may be off by 10 points.", "The rest of the states lies in shells that aren't named, such as most elements' outer s, or in no orbital, as between the atoms. At the conduction-band bottom it is so large that the named shells are a poor description. Most metals' empty p shells aren't projected on, so their neighbours' counts and shares take in part of that weight."]}, "run_times": {"this_property": ["Our DFT code, r²SCAN single point with density of states (16 atoms, 150 k-points, 880-point k-mesh for the density of states): 37 s on 16 vCPUs (AMD EPYC)."]}}